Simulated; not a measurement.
{"formula": "Cu2AgAu3", "space_group": "P4/mmm", "property": "Mössbauer parameters", "of": {"nucleus": "197Au"}, "method": {"name": "r²SCAN", "program": "dft", "known_error": "Those of linear gold(I) were 11 to 38% too small, and those of square-planar gold(III) up to 1.9 mm/s off, most of all where the measured one is near zero."}, "notes": ["Spin–orbit coupling is left out, which can move the gradients at and beside Au. In our tests it moved some heavy elements' by next to nothing, and Bi's in Bi₂Se₃ by over half."], "caution": "Some of these results are doubtful; see the notes after them.", "structure": {"cell": {"a": 2.878, "c": 11.208}, "sites": [["Cu", "2g", 0, 0, 0.3432], ["Ag", "1a", 0, 0, 0], ["Au", "1d", 0.5, 0.5, 0.5], ["Au", "2h", 0.5, 0.5, 0.1876]], "relaxed_in": "r²SCAN", "starting_structure": "a calculated one from the Alexandria database"}, "values": {"sites": {"Au1": {"isomer_shift_mm_per_s": null, "quadrupole_splitting_mm_per_s": 0.63, "Vzz_1e21_V_per_m2": 5.92, "asymmetry": 0, "Vzz_axis": "along c"}, "Au2": {"isomer_shift_mm_per_s": null, "quadrupole_splitting_mm_per_s": 0.67, "Vzz_1e21_V_per_m2": 6.28, "asymmetry": 0, "Vzz_axis": "along c"}}}, "ground_state": {"method": "r²SCAN", "program": "dft", "energy_above_hull_meV_per_atom": 0, "magnetic_order": "none"}, "notes_on_the_results": {"notes": ["The parameters are for atoms at rest. Velocities are for the γ ray of 77.3 keV. The splitting has the sign of eQVzz, for the ground level's tabulated quadrupole moment Q of +547 mb (Stone, IAEA, INDC(NDS)-0833, 2021). A site's number counts its element's sites in the structure's order.", "At Au1 the isomer shift comes out as +1.47 mm/s.", "At Au1, a coarser mesh of k-points changes the quadrupole splitting by 0.04 mm/s.", "At Au2 the isomer shift comes out as +1.11 mm/s.", "By Löwdin's projections in the DFT code, Au1's d orbitals hold 9.76 electrons, and dxy + dx²−y² − (dxz + dyz)/2 − dz² is −0.01, with z along the axis of Vzz; Au2's d orbitals hold 9.77 electrons, and dxy + dx²−y² − (dxz + dyz)/2 − dz² is −0.01, with z along the axis of Vzz. These counts move charge from anions to cations, so they compare only between sites with like neighbours, and to about 0.03 electron. A positive imbalance makes Vzz more positive, but uneven p orbitals, which aren't counted, often outweigh it.", "The isomer shift is against a source in Pt, from the density at the nucleus by a straight line that is fitted to the measured shifts of 12 sites. It misses those by nearly a fifth of their range, so the shift isn't given as a value."]}, "run_times": {"this_property": ["r²SCAN single point with electric field gradients (6 atoms, 4,000 k-points): 1.9 min on 4 vCPUs (Intel Xeon).", "r²SCAN single point with electric field gradients on a coarser k-mesh as a check (6 atoms, 1,936 k-points): 15 s on 4 vCPUs (Intel Xeon).", "r²SCAN single point (6 atoms, 864 k-points): 19 s on 4 vCPUs (AMD EPYC).", "Together these used 9.7 vCPU-minutes."]}}